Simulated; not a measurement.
{"formula": "CaYNi4In2", "space_group": "Pmm2", "property": "electric field gradients and quadrupole couplings", "method": {"name": "r²SCAN", "program": "our DFT code", "known_error": "In our tests on 74 crystals, 83 quadrupole couplings of various elements lay typically 10% from the measured ones, and within 25% four times in five, though small ones can be far off."}, "notes": ["The gradients are for atoms at rest. Vzz is the tensor's principal value of largest size. A coupling is the size of eQVzz/h, for the isotope's tabulated quadrupole moment Q (Stone, IAEA, INDC(NDS)-0833, 2021). A site's number counts its element's sites in the structure's order.", "Spin–orbit coupling is left out, which can move the gradients at and beside In. In our tests it moved some heavy elements' by next to nothing, and Bi's in Bi₂Se₃ by over half."], "caution": "Some of these results are doubtful; see the notes after them.", "structure": {"cell": {"a": 3.995, "b": 5.064, "c": 7.023}, "sites": [["Ca", "1a", 0, 0, 0], ["Y", "1b", 0, 0.5, 0.4427], ["Ni", "1a", 0, 0, 0.6135], ["Ni", "1b", 0, 0.5, 0.8183], ["Ni", "2h", 0.5, 0.2536, 0.7103], ["In", "1c", 0.5, 0, 0.3728], ["In", "1d", 0.5, 0.5, 0.0598]], "relaxed_in": "r²SCAN", "starting_structure": "a calculated one from the Open Quantum Materials Database"}, "values": {"sites": {"Ca": {"Vzz_1e21_V_per_m2": 1.7, "asymmetry": 0.25, "isotope": "43Ca", "quadrupole_coupling_size_MHz": 1.68, "highest_NQR_line_MHz": 0.358}, "Y": {"Vzz_1e21_V_per_m2": 2.58, "asymmetry": 0.55}, "Ni1": {"Vzz_1e21_V_per_m2": 1.06, "asymmetry": 0.63, "isotope": "61Ni", "quadrupole_coupling_size_MHz": 4.15, "highest_NQR_line_MHz": 2.21}, "Ni2": {"Vzz_1e21_V_per_m2": 1.9, "asymmetry": 0.2, "isotope": "61Ni", "quadrupole_coupling_size_MHz": 7.43, "highest_NQR_line_MHz": 3.74}, "Ni3": {"Vzz_1e21_V_per_m2": -0.84, "asymmetry": 0.94, "isotope": "61Ni", "quadrupole_coupling_size_MHz": 3.28, "highest_NQR_line_MHz": 1.87}, "In1": {"Vzz_1e21_V_per_m2": 4.26, "asymmetry": 0.77, "Vzz_axis": "along b", "isotope": "115In", "quadrupole_coupling_size_MHz": 79.6, "highest_NQR_line_MHz": 12.6}, "In2": {"Vzz_1e21_V_per_m2": 8.84, "asymmetry": 0.21, "Vzz_axis": "along b", "isotope": "115In", "quadrupole_coupling_size_MHz": 165, "highest_NQR_line_MHz": 27.4}}}, "ground_state": {"method": "r²SCAN", "program": "our DFT code", "energy_above_hull_meV_per_atom": 48, "magnetic_order": "none"}, "notes_on_the_results": {"notes": ["By Löwdin's projections, In1's p orbital along the axis of Vzz holds 0.81 electrons, and the two across it 0.83 each on average; In2's p orbital along the axis of Vzz holds 0.77 electrons, and the two across it 0.85 each on average. These counts move charge from anions to cations, so they compare only between sites with like neighbours, and to about 0.03 electron. In our tests an imbalance of under 0.2 electron followed the gradient poorly.", "The gradient at Ni1, Ni2 and Ni3 is less sure than the known error says. In our repeats of gradients over 0.3 × 10²¹ V/m² that passed our other checks, our DFT code's and VASP's sizes differed by over a quarter at 17 of 48 sites of Ni and 12 of 44 of Ir, against 4% of all others.", "At Ca, Y, Ni1, Ni2 and Ni3, a coarser mesh of k-points may change the gradient by up to a quarter, or by 0.04 × 10²¹ V/m² where it is small.", "Where the asymmetry is near 1, Vzz's sign and axis say little."]}, "run_times": {"this_property": ["Our DFT code, r²SCAN single point with electric field gradients, 2 runs (8 atoms): 30 s (1,296 k-points) and 62 s (2,880 k-points) on 16 vCPUs (AMD EPYC).", "Our DFT code, r²SCAN single point (8 atoms, 630 k-points): 72 s on 4 vCPUs (AMD EPYC).", "Together these used 29 vCPU-minutes."]}}